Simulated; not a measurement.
{"formula": "NaInTiCl6", "space_group": "P312", "property": "orbital make-up of the electronic states", "method": {"name": "r²SCAN+U+rVV10 (U = 1.4 eV on Ti), with Löwdin's projections of the states", "program": "our DFT code", "known_error": "In our tests on eleven compounds of Cr to Ni, VASP's U, which acts on other orbitals than our DFT code's, gave the d states 1 to 9 points more of the valence edge, in one made the lowest empty state another band's, and moved the d states' centre up by up to 0.4 eV and the anion's p down by up to 0.6 in the five where those were compared, while another choice of orbitals often changes a share by 10 to 60% of itself."}, "notes": ["Our DFT code projects the states on free atoms' orbitals, made orthogonal by Löwdin's method, and our own script averages over energy, so counts and shares are approximate.", "A shell's centre is the mean energy of the middle 80% of its filled states, over all its element's atoms, and its marks are the means around their 10% and 90% points. Its count includes its share of the bonds, so a formally empty shell has one too.", "Energies are from the valence-band top, and states are counted down to −17 eV. A shell may have gaps between its marks, so its centre is a mean and needn't be a level. Weight in a distant band can pull a mark far out, and the centre too.", "The U lowers the filled states of the shell that it acts on and raises the empty ones, so these figures depend on its size.", "The shares of the highest filled and the lowest empty state are means over any states that are degenerate with them. Those within 0.3 eV can differ, since a flatter band nearby can outweigh that state.", "The rest of the states lies in shells that aren't named, such as most elements' outer s, or in no orbital, as between the atoms. Most metals' empty p shells aren't projected on, so their neighbours' counts and shares take in part of that weight.", "These states are calculated without spin–orbit coupling, which would split In 5p.", "The remaining notes are on the crystal's structure and ground state.", "In our tests on five chlorides and bromides, the gap in r²SCAN with a U was up to 1.5 eV too narrow."], "structure": {"cell": {"a": 6.758, "c": 6.176}, "sites": [["Na", "1a", 0, 0, 0], ["In", "1d", "1/3", "2/3", 0.5], ["Ti", "1e", "2/3", "1/3", 0], ["Cl", "6l", 0.3745, 0.0586, 0.7767]], "relaxed_in": "r²SCAN+U+rVV10 (U = 1.4 eV on Ti)", "starting_structure": "a calculated one from the Alexandria database"}, "values": {"filled_shells": {"In 5s": {"electrons_per_atom": 1.9, "centre_eV": -2.25, "lower_mark_eV": -5.4, "upper_mark_eV": -0.4}, "In 5p": {"electrons_per_atom": 0.8, "centre_eV": null, "lower_mark_eV": null, "upper_mark_eV": -2.6}, "Ti 3d": {"electrons_per_atom": 2.3, "centre_eV": null, "lower_mark_eV": null, "upper_mark_eV": -2.1}, "Cl 3p": {"electrons_per_atom": 5.4, "centre_eV": -3.28, "lower_mark_eV": -4.7, "upper_mark_eV": -2.1}}, "shares_within_0.3_eV_of_the_valence_band_top_percent": {"In 5s": 51, "Cl 3p": 42, "Ti 3d": 3, "the rest": 3}, "shares_within_0.3_eV_of_the_conduction_band_bottom_percent": {"Ti 3d": 82, "Cl 3p": 13, "In 5p": 2, "In 5s": 1, "the rest": 2}, "shares_of_the_highest_filled_state_percent": {"In 5s": 52, "Cl 3p": 46, "the rest": 2}, "shares_of_the_lowest_empty_state_percent": {"Ti 3d": 84, "Cl 3p": 8, "In 5p": 5, "the rest": 2}}, "ground_state": {"method": "r²SCAN+U+rVV10", "program": "our DFT code", "energy_above_hull_meV_per_atom": 101, "magnetic_order": "none"}, "notes_on_the_results": {"notes": ["Part of In 5p lies far down, among the s bands, which pull its lower mark down to −15.6 eV, and can pull its centre too, which comes out at −6.49 eV, so neither is given as a value.", "Part of Ti 3d lies far down, among the s bands, which pull its lower mark down to −9.4 eV, and can pull its centre too, which comes out at −4.17 eV, so neither is given as a value."]}, "run_times": {"this_property": ["Our DFT code, r²SCAN+U+rVV10 single point with density of states (9 atoms, 5×5×5 k-mesh, 900-point k-mesh for the density of states): 13 s on 16 vCPUs (AMD EPYC)."]}}